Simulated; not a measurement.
{"formula": "Pd6B", "space_group": "Fddd", "property": "optical response and colour of a metal", "method": {"name": "r²SCAN", "program": "dft", "known_error": "In our tests on 21 metals, its reflectance near 633 nm missed the measured one by 4 percentage points in the median, but by 19 to 28 in copper, TiN and AuAl₂, and in an earlier test by 38 in VN."}, "notes": ["The spectrum is that of independent particles, without local fields or spin–orbit coupling. The free electrons' damping isn't calculated, but taken as 0.1 eV. The transitions between bands are smeared by 0.1 eV, and their lifetimes, which would smooth peaks and dips, are left out.", "A reflectance is a flat surface's at normal incidence, and the colour is that of its mirror reflection in daylight. They and ε are means over polarisations. The film is free-standing and has that mean ε, and the sunlight is AM1.5G. The sphere is far smaller than the wavelength, and a value for a range is a mean over photon energy.", "The lowest plasmon is taken as the first energy at which ε₁ rises through zero with an ε₂ under 2, or under 5 if that zero is sharp. The strongest peak of energy loss can lie far higher. Over 8 eV ε₁ often grazes zero, so the plasmon can be many eV wide, and another zero could have counted. Its energy hasn't been tested against measurement."], "values": {"unscreened_plasma_energy_of_free_electrons_eV": 5.33, "least_unscreened_plasma_energy_over_polarisations_eV": 5.27, "polarisation_of_plasmon_and_onset": "none, as they are those of the mean ε", "lowest_plasmon_eV": 22.99, "interband_onset_eV": null, "reflectance_percent": {"450 nm": 56, "550 nm": 60, "633 nm": 63, "650 nm": 63}, "permittivity_at_633_nm": {"ε1": -8.5, "ε2": 18}, "interband_ε2": {"0.5 eV": 42, "0.75 eV": 46, "1 eV": 36, "1.25 eV": 28, "1.5 eV": 23, "2 eV": 17, "3 eV": 9.6, "5 eV": 4.6}, "plasmonic_quality_−ε1/ε2_at_633_nm": 0.47, "colour_CIELAB": {"L*": 82, "a*": 1, "b*": 3, "C*": 3}, "sunlight_absorbed_by_an_opaque_piece_percent": 34, "daylight_through_a_10_nm_film_percent": 26, "width_of_hyperbolic_range_eV": 0.0, "absorption_of_a_small_sphere_in_water_um2_per_um3": {"400 to 700 nm": 20, "700 to 1350 nm": 4.7}, "mean_interband_ε2_from_800_to_2500_nm": 35}, "structure": {"origin_choice": 2, "cell": {"a": 5.707, "b": 8.013, "c": 17.149}, "sites": [["Pd", "16f", 0.125, 0.3811, 0.125], ["Pd", "32h", 0.1202, 0.3747, 0.7896], ["B", "8a", 0.125, 0.125, 0.125]], "relaxed_in": "r²SCAN", "starting_structure": "a calculated one from the Materials Project"}, "ground_state": {"method": "r²SCAN", "program": "dft", "energy_above_hull_meV_per_atom": 0, "magnetic_order": "none"}, "notes_on_the_results": {"notes": ["The DFT code found the electrons' ground state again for the spectrum, with its own PAW datasets, at the structure that an earlier build had relaxed. The spectrum's ε₁ includes, at each photon energy, the part from the empty bands above those that are summed, and from the atoms' cores where their datasets allow that.", "The free electrons' plasma energy is 5.33 eV (5.3 along a, 5.3 along b and 5.4 along c). The mean ε₁ first rises through zero at 5.28 eV, but with an ε₂ of 4.4 that is too damped to count as a plasmon. With such a loss a zero counts only if its width is under a fifth of its energy, and this one's width is 3.06 eV. The lowest zero that is sharp, or has little loss, is the plasmon at 22.99 eV.", "Up to 8 eV, the mean ε₂ of the transitions between bands has a local peak of 5.5 at 5.8 eV. It is already over 1 at 0.3 eV, the lowest energy that is looked at, so no onset is given. A clear window, in which it stays under 1 just above the plasmon, is looked for only where the plasmon lies under 5 eV.", "Between 0.5 and 5 eV, a small sphere of it in water absorbs with its most prominent peak at 4.92 eV, where its cross-section for each volume is 90 μm² per μm³ and ε is −1.5 + 4.5i for the polarisation that absorbs most. The sphere's plasmon needs ε₁ near −3.5 and a small ε₂.", "From 6.53 eV to 8 eV, the highest that is looked at, ε₁ is negative for one polarisation and positive for another, and that is the widest of several such stretches. But to count as hyperbolic it has to be larger in size than ε₂ in both, and no such range is 0.05 eV wide. Within that stretch it comes nearest at 7.49 eV, where ε is 0.58 + 3.7i along a, 0.12 + 3.5i along b and −0.62 + 3.8i along c."]}, "run_times": {"this_property": ["r²SCAN single point with independent-particle optics (14 atoms, 320 k-points, 123 empty bands, k·p interpolation between 80 of the k-points): 91 s on 16 vCPUs (Intel Xeon)."]}}